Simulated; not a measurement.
{"formula": "Li3NiCoMnO6", "space_group": "C2", "property": "formation and cohesive energy", "units": {"formation energy": "eV per atom", "cohesive energy": "eV per atom"}, "notes": ["These energies are for 0 K, without zero-point motion, and without spin–orbit coupling unless their method names it.", "The starting structure is a calculated one from the Materials Project, with 12 atoms in the primitive cell.", "The real crystal has Ni, Co and Mn mixed on one site. This is an ordered model of it.", "Each ground state has the lowest of a few collinear magnetic orders, which needn't be the real crystal's.", "A method without structure_from relaxed the crystal itself. Its time sums all of its runs on this crystal, with any search of magnetic orders. A method with structure_from starts from that ground state, whose runs its time leaves out, and so does one with relaxed_again_from, which then relaxes the crystal by its own method. Runs on elements and free atoms, which many crystals share, are mostly left out too. Machines differ, so like runs' times can differ severalfold. K-points are counted before symmetry."], "calculated": {"the local density approximation": [{"method": "LDA", "program": "our DFT code", "notes": ["Its PAW files were made for PBE, and in tests two programs' LDA formation energies typically differed by 0.01 eV per atom, and by 0.02 in oxides."], "values": {"formation energy": -1.836}, "magnetic_order": "antiferromagnetic", "vCPU_hours": 2.1, "longest_run": "Our DFT code, LDA single point with band energies (24 atoms, 256 k-points, bands at 379 k-points, spin-polarised): 61 s on 16 vCPUs (AMD EPYC)"}], "GGAs": [{"method": "BLYP", "program": "our DFT code", "values": {"formation energy": -1.719}, "magnetic_order": "antiferromagnetic, undecided", "vCPU_hours": 1.6, "longest_run": "Our DFT code, BLYP single point (12 atoms, 180 k-points, spin-polarised, light settings): 54 s on 4 vCPUs (Intel Xeon)"}, {"method": "PBE", "program": "our DFT code", "values": {"formation energy": -1.587}, "magnetic_order": "antiferromagnetic", "vCPU_hours": 2.4, "longest_run": "Our DFT code, PBE single point with band energies (24 atoms, 256 k-points, bands at 362 k-points, spin-polarised): 96 s on 16 vCPUs (AMD EPYC)"}, {"method": "PBEsol", "program": "our DFT code", "values": {"formation energy": -1.633}, "magnetic_order": "antiferromagnetic", "vCPU_hours": 2.0, "longest_run": "Our DFT code, PBEsol single point with band energies (24 atoms, 256 k-points, bands at 324 k-points, spin-polarised): 65 s on 16 vCPUs (AMD EPYC)"}, {"method": "revPBE", "program": "our DFT code", "values": {"formation energy": -1.462}, "magnetic_order": "antiferromagnetic", "vCPU_hours": 1.6, "longest_run": "Our DFT code, revPBE single point (24 atoms, 75 k-points, spin-polarised, light settings): 62 s on 4 vCPUs (Intel Xeon)"}, {"method": "RPBE", "program": "our DFT code", "values": {"formation energy": -1.454}, "magnetic_order": "antiferromagnetic", "vCPU_hours": 1.6, "longest_run": "Our DFT code, RPBE single point with band energies (24 atoms, 180 k-points, bands at 200 k-points, spin-polarised): 55 s on 16 vCPUs (AMD EPYC)"}], "GGAs with dispersion forces": [{"method": "BEEF-vdW", "program": "VASP 6.6.1", "values": {"formation energy": -1.623}, "magnetic_order": "antiferromagnetic, undecided"}, {"method": "optB86b-vdW", "program": "VASP 6.6.1", "values": {"formation energy": -1.75}, "magnetic_order": "ferrimagnetic, undecided"}, {"method": "optB88-vdW", "program": "VASP 6.6.1", "values": {"formation energy": -1.839}, "magnetic_order": "ferrimagnetic, undecided"}, {"method": "PBE+D3", "program": "our DFT code", "values": {"formation energy": -1.661}, "magnetic_order": "antiferromagnetic", "vCPU_hours": 1.9, "longest_run": "Our DFT code, PBE+D3 single point with band energies (24 atoms, 256 k-points, bands at 324 k-points, spin-polarised): 70 s on 16 vCPUs (AMD EPYC)"}, {"method": "rev-vdW-DF2", "program": "VASP 6.6.1", "values": {"formation energy": -1.738}, "magnetic_order": "ferrimagnetic, undecided"}, {"method": "revPBE+D3", "program": "our DFT code", "values": {"formation energy": -1.603}, "magnetic_order": "antiferromagnetic", "vCPU_hours": 2.1, "longest_run": "Our DFT code, revPBE+D3 single point with band energies (24 atoms, 256 k-points, bands at 324 k-points, spin-polarised): 85 s on 16 vCPUs (AMD EPYC)"}, {"method": "rVV10", "program": "VASP 6.6.1", "values": {"formation energy": -1.782}, "magnetic_order": "ferrimagnetic, undecided"}, {"method": "vdW-DF-cx", "program": "VASP 6.6.1", "values": {"formation energy": -1.69}, "magnetic_order": "ferrimagnetic, undecided", "notes_on_the_results": {"notes": ["Its formation energy is from bcc Li (space group Im-3m), ferromagnetic fcc Ni (space group Fm-3m), ferromagnetic hcp Co (space group P6_3/mmc), antiferromagnetic fcc Mn (space group Fm-3m, not its usual form) and O₂ molecules."]}}, {"method": "vdW-DF2", "program": "VASP 6.6.1", "values": {"formation energy": -1.907}, "magnetic_order": "ferrimagnetic, undecided"}, {"method": "vdW-DF3-opt2", "program": "VASP 6.6.1", "values": {"formation energy": -1.768}, "magnetic_order": "ferrimagnetic, undecided", "notes_on_the_results": {"notes": ["Its formation energy is from bcc Li (space group Im-3m), ferromagnetic fcc Ni (space group Fm-3m), ferromagnetic hcp Co (space group P6_3/mmc), antiferromagnetic fcc Mn (space group Fm-3m, not its usual form) and O₂ molecules."]}}], "meta-GGAs": [{"method": "LAK", "program": "VASP 6.6.1", "values": {"formation energy": -1.957}, "magnetic_order": "ferrimagnetic, undecided", "notes_on_the_results": {"notes": ["Its formation energy is from bcc Li (space group Im-3m), ferromagnetic fcc Ni (space group Fm-3m), ferromagnetic fcc Co (space group Fm-3m; LAK puts this form 66 meV per atom lower than hcp Co), antiferromagnetic δ-Mn (space group Im-3m, not its usual form) and O₂ molecules."]}}, {"method": "MS2", "program": "VASP 6.6.1", "values": {"formation energy": -1.884}, "magnetic_order": "ferrimagnetic, undecided", "notes_on_the_results": {"notes": ["Its formation energy is from bcc Li (space group Im-3m), ferromagnetic fcc Ni (space group Fm-3m), ferromagnetic fcc Co (space group Fm-3m, not its usual form), antiferromagnetic distorted δ-Mn (space group I4/mmm, not its usual form) and O₂ molecules."]}}, {"method": "r²SCAN", "program": "our DFT code", "values": {"formation energy": -1.895, "cohesive energy": 4.76}, "magnetic_order": "antiferromagnetic", "vCPU_hours": 3.3, "longest_run": "Our DFT code, r²SCAN relaxation (12 atoms, 192 k-points, spin-polarised, 9 steps): 43 s on 16 vCPUs (Intel Xeon)", "notes_on_the_results": {"notes": ["Its formation energy is from bcc Li (space group Im-3m), ferromagnetic fcc Ni (space group Fm-3m), ferromagnetic fcc Co (space group Fm-3m, lower in r²SCAN than its usual form), antiferromagnetic δ-Mn (space group Im-3m, lower in r²SCAN than its usual form) and O₂ molecules."]}}, {"method": "r²SCAN+D3", "program": "our DFT code", "values": {"formation energy": -1.935}, "magnetic_order": "antiferromagnetic", "vCPU_hours": 3.5, "longest_run": "Our DFT code, r²SCAN+D3 single point (24 atoms, 72 k-points, spin-polarised, light settings): 48 s on 16 vCPUs (Intel Xeon)", "notes_on_the_results": {"notes": ["Its formation energy is from bcc Li (space group Im-3m), ferromagnetic fcc Ni (space group Fm-3m), ferromagnetic fcc Co (space group Fm-3m; r²SCAN+D3 puts this form 24 meV per atom lower than hcp Co), antiferromagnetic δ-Mn (space group Im-3m, not its usual form) and O₂ molecules."]}}, {"method": "r²SCAN+D4", "program": "our DFT code", "values": {"formation energy": -1.929}, "magnetic_order": "antiferromagnetic", "vCPU_hours": 3.5, "longest_run": "Our DFT code, r²SCAN+D4 single point with band energies (24 atoms, 224 k-points, bands at 10 k-points, spin-polarised): 72 s on 16 vCPUs (Intel Xeon)", "notes_on_the_results": {"notes": ["Its formation energy is from bcc Li (space group Im-3m), ferromagnetic fcc Ni (space group Fm-3m), ferromagnetic fcc Co (space group Fm-3m; r²SCAN+D4 puts this form 26 meV per atom lower than hcp Co), antiferromagnetic δ-Mn (space group Im-3m, not its usual form) and O₂ molecules."]}}, {"method": "r²SCAN+rVV10", "program": "our DFT code", "values": {"formation energy": -1.938, "cohesive energy": 4.88}, "magnetic_order": "antiferromagnetic", "vCPU_hours": 3.8, "longest_run": "Our DFT code, r²SCAN+rVV10 single point (24 atoms, 245 k-points, spin-polarised): 55 s on 16 vCPUs (Intel Xeon)", "notes_on_the_results": {"notes": ["Its formation energy is from bcc Li (space group Im-3m), ferromagnetic fcc Ni (space group Fm-3m), ferromagnetic fcc Co (space group Fm-3m, lower in r²SCAN+rVV10 than its usual form), antiferromagnetic δ-Mn (space group Im-3m, lower in r²SCAN+rVV10 than its usual form) and O₂ molecules."]}}], "functionals with a Hubbard U": [{"method": "PBE+U", "program": "our DFT code", "is_fitted_to_such_measurements": true, "notes": ["The reference energies of O₂, F₂, Cl₂ and each metal with a U, and most values of U, were fitted to measured formation enthalpies, which may have included this crystal's."], "values": {"formation energy": -1.803}, "magnetic_order": "antiferromagnetic", "vCPU_hours": 2.0, "longest_run": "Our DFT code, PBE+U search for the lowest filling of the orbitals (12 atoms, 3×3×3 k-mesh, spin-polarised, light settings): 2.9 min on 4 vCPUs (AMD EPYC)"}, {"method": "r²SCAN+U", "program": "our DFT code", "is_fitted_to_such_measurements": true, "notes": ["The reference energies of O₂, F₂, Cl₂ and each metal with a U, and most values of U, were fitted to measured formation enthalpies, which may have included this crystal's."], "values": {"formation energy": -1.859}, "magnetic_order": "antiferromagnetic", "vCPU_hours": 2.9, "longest_run": "Our DFT code, r²SCAN+U search for the lowest filling of the orbitals (12 atoms, 3×3×3 k-mesh, spin-polarised, light settings): 3.6 min on 4 vCPUs (AMD EPYC)"}], "hybrid functionals": [{"method": "B3LYP", "program": "our DFT code", "values": {"formation energy": -1.945}, "magnetic_order": "antiferromagnetic", "vCPU_hours": 6.5, "longest_run": "Our DFT code, B3LYP single point (24 atoms, 32 k-points, spin-polarised): 2.6 min on 16 vCPUs (AMD EPYC)", "notes_on_the_results": {"notes": ["Its formation energy is from bcc Li (space group Im-3m), ferromagnetic fcc Ni (space group Fm-3m), ferromagnetic fcc Co (space group Fm-3m; B3LYP puts this form 191 meV per atom lower than hcp Co), antiferromagnetic δ-Mn (space group Im-3m, not its usual form) and O₂ molecules."]}}, {"method": "HSE06", "program": "our DFT code", "values": {"formation energy": -1.815}, "magnetic_order": "antiferromagnetic", "vCPU_hours": 7.3, "longest_run": "Our DFT code, HSE06 single point (24 atoms, 32 k-points, spin-polarised): 5.2 min on 16 vCPUs (AMD EPYC)", "notes_on_the_results": {"notes": ["Its formation energy is from bcc Li (space group Im-3m), fcc Ni (space group Fm-3m, antiferromagnetic in the lowest state that our search found in HSE06, unlike the real metal), ferromagnetic fcc Co (space group Fm-3m; HSE06 puts this form 146 meV per atom lower than hcp Co), antiferromagnetic δ-Mn (space group Im-3m, not its usual form) and O₂ molecules."]}}, {"method": "HSEsol", "program": "our DFT code", "values": {"formation energy": -1.888}, "magnetic_order": "antiferromagnetic", "vCPU_hours": 14, "longest_run": "Our DFT code, HSEsol relaxation (24 atoms, 32 k-points, spin-polarised, 5 steps): 12 min on 16 vCPUs (AMD EPYC)", "notes_on_the_results": {"notes": ["Its formation energy is from bcc Li (space group Im-3m), ferromagnetic fcc Ni (space group Fm-3m), ferromagnetic fcc Co (space group Fm-3m; HSEsol puts this form 172 meV per atom lower than hcp Co), antiferromagnetic δ-Mn (space group Im-3m, not its usual form) and O₂ molecules."]}}, {"method": "PBE0", "program": "our DFT code", "values": {"formation energy": -1.829}, "magnetic_order": "antiferromagnetic", "vCPU_hours": 7.8, "longest_run": "Our DFT code, PBE0 single point (24 atoms, 32 k-points, spin-polarised): 4.0 min on 16 vCPUs (AMD EPYC)", "notes_on_the_results": {"notes": ["Its formation energy is from bcc Li (space group Im-3m), fcc Ni (space group Fm-3m, antiferromagnetic in the lowest state that our search found in PBE0, unlike the real metal), ferromagnetic fcc Co (space group Fm-3m; PBE0 puts this form 130 meV per atom lower than hcp Co), antiferromagnetic δ-Mn (space group Im-3m, not its usual form) and O₂ molecules."]}}, {"method": "r²SCAN0", "program": "our DFT code", "values": {"formation energy": -2.001}, "magnetic_order": "antiferromagnetic", "vCPU_hours": 10, "longest_run": "Our DFT code, r²SCAN0 single point (24 atoms, 32 k-points, spin-polarised): 6.7 min on 16 vCPUs (AMD EPYC)", "notes_on_the_results": {"notes": ["Its formation energy is from bcc Li (space group Im-3m), fcc Ni (space group Fm-3m, antiferromagnetic in the lowest state that our search found in r²SCAN0, unlike the real metal), hcp Co (space group P6_3/mmc, antiferromagnetic in the lowest state that our search found in r²SCAN0, unlike the real metal), antiferromagnetic δ-Mn (space group Im-3m, not its usual form) and O₂ molecules."]}}, {"method": "r²SCANh", "program": "our DFT code", "values": {"formation energy": -1.947}, "magnetic_order": "antiferromagnetic", "vCPU_hours": 9.1, "longest_run": "Our DFT code, r²SCANh single point (24 atoms, 32 k-points, spin-polarised): 7.4 min on 16 vCPUs (AMD EPYC)", "notes_on_the_results": {"notes": ["Its formation energy is from bcc Li (space group Im-3m), ferromagnetic fcc Ni (space group Fm-3m), ferromagnetic fcc Co (space group Fm-3m; r²SCANh puts this form 136 meV per atom lower than hcp Co), antiferromagnetic δ-Mn (space group Im-3m, not its usual form) and O₂ molecules."]}}]}, "without_a_value": [{"methods": ["AM05 in VASP"], "why": "It ran, and gave no value of this that we count. Its report says: Elemental O couldn't be calculated in AM05, so there is no formation energy."}, {"methods": ["SCAN in VASP"], "why": "Our set-up doesn't run it."}, {"methods": ["revTPSS in VASP"], "why": "Our set-up doesn't run it."}, {"methods": ["r²SCAN-L in VASP"], "why": "Our set-up doesn't run it."}, {"methods": ["OFR2 in VASP"], "why": "Our set-up doesn't run it."}], "notes_on_the_results": {"notes": ["The ground states with a U are in r²SCAN+U (U = 2.4 eV on Ni, 2.3 eV on Co and 1.7 eV on Mn) and PBE+U (U = 6.2 eV on Ni, 3.32 eV on Co and 3.9 eV on Mn)."], "notes_on_several_methods": [{"methods": ["BLYP", "PBE", "PBEsol", "revPBE", "RPBE", "BEEF-vdW"], "note": "Its formation energy is from bcc Li (space group Im-3m), ferromagnetic fcc Ni (space group Fm-3m), ferromagnetic hcp Co (space group P6_3/mmc), α-Mn (space group I-43m, taken as ferrimagnetic, unlike the real metal) and O₂ molecules."}, {"methods": ["optB86b-vdW", "optB88-vdW", "PBE+D3", "rev-vdW-DF2", "revPBE+D3", "rVV10", "vdW-DF2"], "note": "Its formation energy is from bcc Li (space group Im-3m), ferromagnetic fcc Ni (space group Fm-3m), ferromagnetic hcp Co (space group P6_3/mmc), antiferromagnetic γ-Mn (space group I4/mmm, not its usual form) and O₂ molecules."}]}}